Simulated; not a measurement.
{"formula": "Ca2VN3", "space_group": "C2/c", "property": "Seebeck coefficient against doping and temperature", "of": {"carriers": "holes"}, "method": {"name": "Boltzmann equation at a constant relaxation time, on r²SCAN's bands with spin–orbit coupling", "program": "The DFT code and BoltzTraP2 26.3.1", "known_error": "In our only tests with gaps over 1 eV in r²SCAN, on three oxides and TiCoSb, whose gaps reach 2.2 eV, it fell short of all 14 measured coefficients, typically by a third. Our checks add no k-points between the lines that a note describes, so a value can occasionally be off by several times what they show, above all where many bands cross near an edge, as in a supercell."}, "notes": ["Each mass is that of one parabolic band with as many holes and the same conductivity or Seebeck coefficient.", "The values without an axis are for grains of all orientations side by side. In so low a symmetry the axes are the conductivity's principal ones, which are found anew at each doping and temperature.", "While one sign of carrier conducts, the coefficient depends on how the relaxation time changes with energy, and not on its length. The second set of values has scattering in proportion to the density of states, which in doped crystals missed measurements by more, nearly always falling short, and sometimes had the wrong sign.", "Doping only moves the Fermi level in the static crystal's bands, which is crude at 10²¹ per cm³. Phonon drag and polarons are left out, and whether the crystal can be so doped or so heated isn't calculated.", "The remaining notes are on the crystal's structure and ground state.", "The gap in r²SCAN is typically 20 to 30% too narrow, by our tests."], "caution": "Some of these results are doubtful; see the notes after them.", "values": {"net_doping_per_cm3": [1e+18, 1e+19, 1e+20, 1e+21], "seebeck_coefficient_microvolt_per_K": {"300 K": [624, 427, 243, 102], "600 K": [731, 532, 336, 151], "900 K": [775, 576, 378, 185]}, "seebeck_coefficient_with_scattering_by_density_of_states_microvolt_per_K": {"300 K": [533, 336, 148, 47], "600 K": [650, 452, 258, 98], "900 K": [714, 516, 320, 139]}, "seebeck_coefficient_by_axis_microvolt_per_K": {"best conducting": {"300 K": [636, 440, 255, 104], "600 K": [734, 536, 339, 150], "900 K": [775, 577, 379, 184]}, "second": {"300 K": [628, 431, 248, 118], "600 K": [746, 548, 352, 168], "900 K": [790, 591, 393, 198]}, "third": {"300 K": [582, 385, 197, 54], "600 K": [685, 487, 291, 116], "900 K": [738, 539, 342, 154]}}, "conductivity_over_relaxation_time_1e18_per_ohm_m_s": {"300 K": [0.019, 0.19, 1.8, 14], "600 K": [0.013, 0.13, 1.3, 11], "900 K": [0.011, 0.11, 1.0, 9.3]}, "conductivity_over_relaxation_time_by_axis_1e18_per_ohm_m_s": {"best conducting": {"300 K": [0.033, 0.33, 3.2, 27], "600 K": [0.025, 0.25, 2.5, 22], "900 K": [0.02, 0.2, 2.0, 18]}, "second": {"300 K": [0.012, 0.12, 1.2, 9.6], "600 K": [0.0097, 0.096, 0.95, 8.7], "900 K": [0.0082, 0.082, 0.81, 7.5]}, "third": {"300 K": [0.011, 0.11, 0.97, 4.5], "600 K": [0.0054, 0.054, 0.51, 3.5], "900 K": [0.0035, 0.035, 0.34, 2.7]}}, "undoped_seebeck_coefficient_microvolt_per_K": {"900 K": null}, "undoped_seebeck_coefficient_with_scattering_by_density_of_states_microvolt_per_K": {"900 K": null}, "undoped_seebeck_coefficient_by_axis_microvolt_per_K": {"best conducting": {"900 K": null}, "second": {"900 K": 910}, "third": {"900 K": -24}}, "undoped_conductivity_over_relaxation_time_1e18_per_ohm_m_s": {"900 K": 5.3e-05}, "undoped_conductivity_over_relaxation_time_by_axis_1e18_per_ohm_m_s": {"best conducting": {"900 K": 0.00011}, "second": {"900 K": 3.3e-05}, "third": {"900 K": 1.8e-05}}, "undoped_carriers_of_each_sign_per_cm3": {"900 K": 2600000000000000.0}, "fermi_level_below_the_valence_band_top_eV": {"300 K": [-0.12, -0.06, 0.01, 0.1], "600 K": [-0.31, -0.19, -0.07, 0.07], "900 K": [-0.53, -0.35, -0.17, 0.03]}, "conductivity_mass_in_electron_masses": {"300 K": [1.5, 1.5, 1.6, 2.0], "600 K": [2.1, 2.1, 2.1, 2.5], "900 K": [2.7, 2.7, 2.7, 3.0]}, "seebeck_mass_in_electron_masses": {"300 K": [2.7, 2.8, 3.0, 3.7], "600 K": [3.1, 3.1, 3.2, 3.1], "900 K": [2.9, 2.9, 2.9, 2.8]}, "highest_power_factor_over_relaxation_time_1e10_W_per_m_K2_s": {"300 K": 16, "600 K": 26, "900 K": 32}, "doping_at_that_power_factor_per_cm3": {"300 K": 6e+20, "600 K": 7e+20, "900 K": 1e+21}, "seebeck_coefficient_at_that_power_factor_microvolt_per_K": {"300 K": 133, "600 K": 175, "900 K": 185}, "gap_of_these_bands_eV": 1.99}, "structure": {"cell": {"a": 5.579, "b": 10.386, "c": 11.581, "beta": 92.18}, "sites": [["Ca", "8f", 0.2287, 0.1127, 0.4229], ["Ca", "8f", 0.2409, 0.2029, 0.8526], ["V", "8f", 0.2338, 0.4999, 0.8378], ["N", "4e", 0, 0.0061, 0.25], ["N", "4e", 0, 0.5879, 0.25], ["N", "8f", 0.1777, 0.3371, 0.371], ["N", "8f", 0.2163, 0.0924, 0.0381]], "relaxed_in": "r²SCAN", "starting_structure": "a measured one from the Crystallography Open Database"}, "ground_state": {"method": "r²SCAN", "program": "dft", "energy_above_hull_meV_per_atom": 0, "magnetic_order": "none"}, "notes_on_the_results": {"notes": ["The bands have a gap of 1.99 eV, against a gap of 1.99 eV without spin–orbit coupling.", "Within 0.3 eV of their top, the valence bands have maxima at a point near k = (0.14, 1, 0.11) (2 valleys), at a point near k = (0.19, 0, 0.14) (2 valleys, 0.07 eV lower), at the zone-boundary point k = (0, 1, 0) (one valley, 0.12 eV lower) and at a point near k = (0.17, 0, −0.31) (2 valleys, 0.26 eV lower). Here k is in the reciprocal axes of the conventional cell. Valleys with a barrier of under 15 meV between them count as one. Where two bands cross, the interpolation can make the crossing look like a valley.", "The sums count the calculated bands' states within 1.2 eV of the band edges, with BoltzTraP2's limit on the Fermi function's argument (fd._FD_XMAX) set to 60. For the second set, our script finds the mean squared velocity at each energy in bins of 0.005 meV, on up to eight randomly shifted k-meshes.", "BoltzTraP2 interpolated the bands from 593 k-points that symmetry leaves distinct, and misses further points near the edges by about 1 meV. The crystal's lattice planes lie up to 11.6 Å apart, so each k-point near a band edge was put on a line of 12 across the zone, at right angles to those planes. As a check, the sums were repeated with lines of half as many, and with a Fourier series that is smoother from one line to the next, each time with other random shifts. That changes the given tables of Seebeck coefficients and conductivities by 5% or less, with a coefficient's size taken as at least 86 μV/K and at most 500. Any that it changes by over 5%, or doesn't give, is null, as is an axis's coefficient wherever its conductivity is. So is any mass or power factor that rests on one, or itself changes by over 10%, or whose best doping isn't settled.", "The undoped values hang on the gap, and the coefficient above all on the assumption that electrons and holes have the same relaxation time. At 900 K they hold only for a perfect crystal, since a real one's defects can outnumber so few carriers. At 300 and 600 K so few carriers cross the gap that they aren't given.", "The highest power factor is sought among the dopings of 10¹⁷ to 10²¹ per cm³ that give the coefficient the carriers' own sign, and leave the Fermi level within 0.5 eV of the gap. At 900 K it is still rising at one of those limits."]}, "run_times": {"this_property": ["r²SCAN+SOC single point with band energies, 5 runs (24 atoms, 30 k-points): from 49 s (bands at 44 k-points) to 6.7 min (bands at 191 k-points) on 16 vCPUs, summing to 13 min.", "BoltzTraP2, band interpolation and Boltzmann transport, 3 runs (24 atoms, 17 bands): from 15 s to 19 s (both of those: 593 irreducible k-points) on 4 vCPUs (AMD EPYC), summing to 50 s.", "BoltzTraP2, band interpolation and search for valleys (24 atoms, 17 bands, 217 irreducible k-points): 3 s on 4 vCPUs (AMD EPYC).", "Together these used 3.5 vCPU-hours."]}}